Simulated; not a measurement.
{"series": "Monolayers of SnS's type, with X and Se above, Pb and S below", "what_changes": "the element X", "about": "These values are gathered from the members' own records, and the series may have further members that aren't given here. A pair of members is compared in the methods that have both. The methods disagree on it if two put it in opposite orders, each by more than any stated margin, and it's otherwise too close to tell if one is within that margin. Signs are counted likewise. A percentage is null where the mean size is within the margin. Agreement between methods doesn't show that they're right.", "quantities": [{"quantity": "the size of the polarisation along x, in pC/m", "methods_and_checks": ["Plane-wave PAW DFT in VASP, for free-standing layers with static nuclei, each in its method's own structure. Any values in HSE06 or the RPA are instead single points on the r²SCAN+rVV10 structures. Each layer's type of structure is assumed, and it may never have been made in that form. The layer has two puckered planes, in a rectangular cell of 4 atoms. Its polar shift is the metals' along x (armchair), against the chalcogens that they face across the layer. The barrier is the top of the path over the polar form, with that form's lattice held. A free lattice could instead turn its polar axis by way of the form with the shift along the diagonal, which lies far lower. Polarisations, energies and gaps weren't checked against measurements. r²SCAN+rVV10's polar displacements are 21% off those measured in bulk crystals."], "members": [{"member": "PbGeSSe (Ge and Se above, Pb and S below)", "r²SCAN+rVV10": 290.0, "r²SCAN": 314.0, "PBEsol": 203.0, "LDA": 199.0, "HSE06": 286.0}, {"member": "PbSnSSe (Sn and Se above, Pb and S below)", "r²SCAN+rVV10": 159.0, "r²SCAN": 214.0, "HSE06": 157.0, "PBEsol": 0.0, "LDA": 0.0}], "agreement": {"margin": 2.0, "all methods": {"on_each_member's_sign": {"agree": 1, "disagree": 0, "too_close_to_tell": 1}, "on_each_pair's_order": {"agree": 1, "disagree": 0}}, "r²SCAN against r²SCAN+rVV10": {"on_each_member's_sign": {"agree": 2, "disagree": 0}, "on_each_pair's_order": {"agree": 1, "disagree": 0}, "mean_difference": 39.5, "mean_absolute_difference_as_percent_of_the_mean_size": 17.6, "mean_absolute_difference_in_changes_between_members_as_percent_of_their_mean_size": 23.7}, "PBEsol against r²SCAN+rVV10": {"on_each_member's_sign": {"agree": 1, "disagree": 0, "too_close_to_tell": 1}, "on_each_pair's_order": {"agree": 1, "disagree": 0}, "mean_difference": -123.0, "mean_absolute_difference_as_percent_of_the_mean_size": 54.8, "mean_absolute_difference_in_changes_between_members_as_percent_of_their_mean_size": 55.0}, "LDA against r²SCAN+rVV10": {"on_each_member's_sign": {"agree": 1, "disagree": 0, "too_close_to_tell": 1}, "on_each_pair's_order": {"agree": 1, "disagree": 0}, "mean_difference": -125.0, "mean_absolute_difference_as_percent_of_the_mean_size": 55.7, "mean_absolute_difference_in_changes_between_members_as_percent_of_their_mean_size": 51.9}, "HSE06 against r²SCAN+rVV10": {"on_each_member's_sign": {"agree": 2, "disagree": 0}, "on_each_pair's_order": {"agree": 1, "disagree": 0}, "mean_difference": -3.0, "mean_absolute_difference_as_percent_of_the_mean_size": 1.3, "mean_absolute_difference_in_changes_between_members_as_percent_of_their_mean_size": 1.5}}}, {"quantity": "the barrier to uniform reversal with the lattice held, in meV per cell", "methods_and_checks": ["Plane-wave PAW DFT in VASP, for free-standing layers with static nuclei, each in its method's own structure. Any values in HSE06 or the RPA are instead single points on the r²SCAN+rVV10 structures. Each layer's type of structure is assumed, and it may never have been made in that form. The layer has two puckered planes, in a rectangular cell of 4 atoms. Its polar shift is the metals' along x (armchair), against the chalcogens that they face across the layer. The barrier is the top of the path over the polar form, with that form's lattice held. A free lattice could instead turn its polar axis by way of the form with the shift along the diagonal, which lies far lower. Polarisations, energies and gaps weren't checked against measurements. r²SCAN+rVV10's polar displacements are 21% off those measured in bulk crystals."], "members": [{"member": "PbGeSSe (Ge and Se above, Pb and S below)", "r²SCAN+rVV10": 86.11, "r²SCAN": 122.19, "PBEsol": 17.17, "LDA": 13.86, "HSE06": 83.99}, {"member": "PbSnSSe (Sn and Se above, Pb and S below)", "r²SCAN+rVV10": 4.42, "r²SCAN": 17.54, "HSE06": 4.84}], "agreement": {"margin": 0.5, "all methods": {"on_each_member's_sign": {"agree": 2, "disagree": 0}, "on_each_pair's_order": {"agree": 1, "disagree": 0}}, "r²SCAN against r²SCAN+rVV10": {"on_each_member's_sign": {"agree": 2, "disagree": 0}, "on_each_pair's_order": {"agree": 1, "disagree": 0}, "mean_difference": 24.6, "mean_absolute_difference_as_percent_of_the_mean_size": 54.3, "mean_absolute_difference_in_changes_between_members_as_percent_of_their_mean_size": 28.1}, "HSE06 against r²SCAN+rVV10": {"on_each_member's_sign": {"agree": 2, "disagree": 0}, "on_each_pair's_order": {"agree": 1, "disagree": 0}, "mean_difference": -0.85, "mean_absolute_difference_as_percent_of_the_mean_size": 2.8, "mean_absolute_difference_in_changes_between_members_as_percent_of_their_mean_size": 3.1}}}, {"quantity": "the energy with no polar shift over the polar form's, on that form's lattice, in meV per cell", "methods_and_checks": ["Plane-wave PAW DFT in VASP, for free-standing layers with static nuclei, each in its method's own structure. Any values in HSE06 or the RPA are instead single points on the r²SCAN+rVV10 structures. Each layer's type of structure is assumed, and it may never have been made in that form. The layer has two puckered planes, in a rectangular cell of 4 atoms. Its polar shift is the metals' along x (armchair), against the chalcogens that they face across the layer. The barrier is the top of the path over the polar form, with that form's lattice held. A free lattice could instead turn its polar axis by way of the form with the shift along the diagonal, which lies far lower. Polarisations, energies and gaps weren't checked against measurements. r²SCAN+rVV10's polar displacements are 21% off those measured in bulk crystals."], "members": [{"member": "PbGeSSe (Ge and Se above, Pb and S below)", "r²SCAN+rVV10": 120.42, "r²SCAN": 162.08, "PBEsol": 31.17, "LDA": 25.45, "HSE06": 114.5}, {"member": "PbSnSSe (Sn and Se above, Pb and S below)", "r²SCAN+rVV10": 5.52, "r²SCAN": 21.32, "PBEsol": 0.01, "LDA": 0.01, "HSE06": 6.29}], "agreement": {"margin": 0.5, "all methods": {"on_each_member's_sign": {"agree": 1, "disagree": 0, "too_close_to_tell": 1}, "on_each_pair's_order": {"agree": 1, "disagree": 0}}, "r²SCAN against r²SCAN+rVV10": {"on_each_member's_sign": {"agree": 2, "disagree": 0}, "on_each_pair's_order": {"agree": 1, "disagree": 0}, "mean_difference": 28.7, "mean_absolute_difference_as_percent_of_the_mean_size": 45.6, "mean_absolute_difference_in_changes_between_members_as_percent_of_their_mean_size": 22.5}, "PBEsol against r²SCAN+rVV10": {"on_each_member's_sign": {"agree": 1, "disagree": 0, "too_close_to_tell": 1}, "on_each_pair's_order": {"agree": 1, "disagree": 0}, "mean_difference": -47.4, "mean_absolute_difference_as_percent_of_the_mean_size": 75.2, "mean_absolute_difference_in_changes_between_members_as_percent_of_their_mean_size": 72.9}, "LDA against r²SCAN+rVV10": {"on_each_member's_sign": {"agree": 1, "disagree": 0, "too_close_to_tell": 1}, "on_each_pair's_order": {"agree": 1, "disagree": 0}, "mean_difference": -50.2, "mean_absolute_difference_as_percent_of_the_mean_size": 79.8, "mean_absolute_difference_in_changes_between_members_as_percent_of_their_mean_size": 77.9}, "HSE06 against r²SCAN+rVV10": {"on_each_member's_sign": {"agree": 2, "disagree": 0}, "on_each_pair's_order": {"agree": 1, "disagree": 0}, "mean_difference": -2.58, "mean_absolute_difference_as_percent_of_the_mean_size": 5.3, "mean_absolute_difference_in_changes_between_members_as_percent_of_their_mean_size": 5.8}}}, {"quantity": "the polar shift along x, in Å", "methods_and_checks": ["Plane-wave PAW DFT in VASP, for free-standing layers with static nuclei, each in its method's own structure. Any values in HSE06 or the RPA are instead single points on the r²SCAN+rVV10 structures. Each layer's type of structure is assumed, and it may never have been made in that form. The layer has two puckered planes, in a rectangular cell of 4 atoms. Its polar shift is the metals' along x (armchair), against the chalcogens that they face across the layer. The barrier is the top of the path over the polar form, with that form's lattice held. A free lattice could instead turn its polar axis by way of the form with the shift along the diagonal, which lies far lower. Polarisations, energies and gaps weren't checked against measurements. r²SCAN+rVV10's polar displacements are 21% off those measured in bulk crystals."], "members": [{"member": "PbGeSSe (Ge and Se above, Pb and S below)", "r²SCAN+rVV10": 0.336, "r²SCAN": 0.383, "PBEsol": 0.211, "LDA": 0.196}, {"member": "PbSnSSe (Sn and Se above, Pb and S below)", "r²SCAN+rVV10": 0.185, "r²SCAN": 0.265, "PBEsol": 0.0, "LDA": -0.002}], "agreement": {"margin": 0.01, "all methods": {"on_each_member's_sign": {"agree": 1, "disagree": 0, "too_close_to_tell": 1}, "on_each_pair's_order": {"agree": 1, "disagree": 0}}, "r²SCAN against r²SCAN+rVV10": {"on_each_member's_sign": {"agree": 2, "disagree": 0}, "on_each_pair's_order": {"agree": 1, "disagree": 0}, "mean_difference": 0.0635, "mean_absolute_difference_as_percent_of_the_mean_size": 24.4, "mean_absolute_difference_in_changes_between_members_as_percent_of_their_mean_size": 21.9}, "PBEsol against r²SCAN+rVV10": {"on_each_member's_sign": {"agree": 1, "disagree": 0, "too_close_to_tell": 1}, "on_each_pair's_order": {"agree": 1, "disagree": 0}, "mean_difference": -0.155, "mean_absolute_difference_as_percent_of_the_mean_size": 59.5, "mean_absolute_difference_in_changes_between_members_as_percent_of_their_mean_size": 39.7}, "LDA against r²SCAN+rVV10": {"on_each_member's_sign": {"agree": 1, "disagree": 0, "too_close_to_tell": 1}, "on_each_pair's_order": {"agree": 1, "disagree": 0}, "mean_difference": -0.164, "mean_absolute_difference_as_percent_of_the_mean_size": 62.8, "mean_absolute_difference_in_changes_between_members_as_percent_of_their_mean_size": 31.1}}}, {"quantity": "the gap, in eV", "methods_and_checks": ["Plane-wave PAW DFT in VASP, for free-standing layers with static nuclei, each in its method's own structure. Any values in HSE06 or the RPA are instead single points on the r²SCAN+rVV10 structures. Each layer's type of structure is assumed, and it may never have been made in that form. The layer has two puckered planes, in a rectangular cell of 4 atoms. Its polar shift is the metals' along x (armchair), against the chalcogens that they face across the layer. The barrier is the top of the path over the polar form, with that form's lattice held. A free lattice could instead turn its polar axis by way of the form with the shift along the diagonal, which lies far lower. Polarisations, energies and gaps weren't checked against measurements. r²SCAN+rVV10's polar displacements are 21% off those measured in bulk crystals."], "members": [{"member": "PbGeSSe (Ge and Se above, Pb and S below)", "r²SCAN+rVV10": 1.345, "r²SCAN": 1.402, "PBEsol": 1.028, "LDA": 0.974, "HSE06": 1.585}, {"member": "PbSnSSe (Sn and Se above, Pb and S below)", "r²SCAN+rVV10": 1.37, "r²SCAN": 1.453, "PBEsol": 0.842, "LDA": 0.803, "HSE06": 1.585}], "agreement": {"margin": 0.02, "all methods": {"on_each_member's_sign": {"agree": 2, "disagree": 0}, "on_each_pair's_order": {"agree": 0, "disagree": 1}}, "r²SCAN against r²SCAN+rVV10": {"on_each_member's_sign": {"agree": 2, "disagree": 0}, "on_each_pair's_order": {"agree": 1, "disagree": 0}, "mean_difference": 0.07, "mean_absolute_difference_as_percent_of_the_mean_size": 5.2, "mean_absolute_difference_in_changes_between_members_as_percent_of_their_mean_size": 104.0}, "PBEsol against r²SCAN+rVV10": {"on_each_member's_sign": {"agree": 2, "disagree": 0}, "on_each_pair's_order": {"agree": 0, "disagree": 1}, "mean_difference": -0.423, "mean_absolute_difference_as_percent_of_the_mean_size": 31.1, "mean_absolute_difference_in_changes_between_members_as_percent_of_their_mean_size": 844.0}, "LDA against r²SCAN+rVV10": {"on_each_member's_sign": {"agree": 2, "disagree": 0}, "on_each_pair's_order": {"agree": 0, "disagree": 1}, "mean_difference": -0.469, "mean_absolute_difference_as_percent_of_the_mean_size": 34.5, "mean_absolute_difference_in_changes_between_members_as_percent_of_their_mean_size": 784.0}, "HSE06 against r²SCAN+rVV10": {"on_each_member's_sign": {"agree": 2, "disagree": 0}, "on_each_pair's_order": {"agree": 0, "disagree": 0, "too_close_to_tell": 1}, "mean_difference": 0.227, "mean_absolute_difference_as_percent_of_the_mean_size": 16.8, "mean_absolute_difference_in_changes_between_members_as_percent_of_their_mean_size": 100.0}}}]}